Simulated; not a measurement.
{"formula": "MgMn4Ta4Nb4O24", "space_group": "P1", "property": "band gap and magnetic moments under pressure", "method": {"name": "r²SCAN+U (U = 1.7 eV on Mn), from cells of slightly less and more volume with the shape and atoms relaxed, at 0 K", "program": "dft", "known_error": "In our tests of r²SCAN on nine mostly stiff crystals without moments, the gap's dE/d ln V was on average 1.0 eV from the measured one and its dE/dP 7 meV per GPa, though a soft crystal's error per GPa can be many times that, and those tests say nothing of a magnet's slopes."}, "notes": ["The slopes leave out spin–orbit coupling, which can change them.", "The remaining notes are on the crystal's structure and ground state.", "In our tests on oxides of divalent Mn or Ni, the gap in r²SCAN with a U was mostly too narrow, by up to 1.8 eV.", "r²SCAN+U can choose the wrong magnetic order, or give one to a crystal that really has none."], "caution": "The crystal's structure or ground state is in some doubt; see the notes after the results.", "structure": {"cell": {"a": 5.094, "b": 5.906, "c": 14.607, "alpha": 90.69, "beta": 91.23, "gamma": 90.57}, "sites": [["Mg", "1a", 0, -0.0175, -0.0022], ["Mn", "1a", 0.0206, 0.3657, 0.6547], ["Mn", "1a", 0.52, 0.2183, 0.1488], ["Mn", "1a", 0.5225, 0.7087, 0.6542], ["Mn", "1a", 0.9733, 0.8625, 0.1798], ["Ta", "1a", 0.0611, 0.4577, 0.9898], ["Ta", "1a", 0.5021, 0.2119, 0.495], ["Ta", "1a", 0.5484, 0.2309, 0.8213], ["Ta", "1a", 0.9936, 0.362, 0.3251], ["Nb", "1a", 0.0459, 0.8799, 0.8039], ["Nb", "1a", 0.4828, 0.7177, 0.3217], ["Nb", "1a", 0.5108, 0.7062, 0.9926], ["Nb", "1a", 0.9972, 0.8599, 0.497], ["O", "1a", 0.1632, 0.6666, 0.4036], ["O", "1a", 0.1727, 0.1673, 0.4137], ["O", "1a", 0.179, 0.6642, 0.7312], ["O", "1a", 0.1755, 0.7301, 0.0676], ["O", "1a", 0.1761, 0.2316, 0.0673], ["O", "1a", 0.2158, 0.145, 0.7506], ["O", "1a", 0.3072, 0.4422, 0.2603], ["O", "1a", 0.3251, 0.9389, 0.5572], ["O", "1a", 0.3507, 0.9214, 0.2439], ["O", "1a", 0.3365, 0.9398, 0.9019], ["O", "1a", 0.3548, 0.4371, 0.8978], ["O", "1a", 0.3651, 0.4162, 0.5746], ["O", "1a", 0.6667, 0.9086, 0.4156], ["O", "1a", 0.6745, 0.4026, 0.4064], ["O", "1a", 0.6832, 0.4263, 0.7385], ["O", "1a", 0.6855, 0.9467, 0.0747], ["O", "1a", 0.7055, 0.9499, 0.7549], ["O", "1a", 0.6985, 0.4759, 0.0548], ["O", "1a", 0.804, 0.6299, 0.2641], ["O", "1a", 0.8268, 0.1348, 0.559], ["O", "1a", 0.8457, 0.1628, 0.2425], ["O", "1a", 0.8624, 0.6584, 0.5749], ["O", "1a", 0.8589, 0.2024, 0.9034], ["O", "1a", 0.8759, 0.7188, 0.9113]], "relaxed_in": "r²SCAN+U (U = 1.7 eV on Mn)", "starting_structure": "a calculated one from the Materials Project"}, "values": {"gap_slope_with_pressure_meV_per_GPa": -12.2, "gap_slope_with_log_volume_eV": 1.69, "least_direct_gap_slope_with_log_volume_eV": 1.45, "log_moment_slope_with_log_volume": 0.06, "hydrostatic_bulk_modulus_GPa": 138}, "ground_state": {"method": "r²SCAN+U", "program": "dft", "energy_above_hull_meV_per_atom": 58, "band_gap_eV": 0.77, "band_gap_with_spin_orbit_eV": 0.77, "magnetic_order": "antiferromagnetic", "kind_of_order_is_decided_in_this_method": false}, "notes_on_the_results": {"notes": ["With 2% less and more volume (steps of 0.02 in ln V), and the shape and atoms relaxed, in the same magnetic order, the pressure changes by +2.92 and −2.61 GPa, which is a bulk modulus of 138 GPa. Each 1% of volume changes a by 0.21%, b by 0.40% and c by 0.39%, and the angles too.", "The r²SCAN+U gap changes by −32 meV when squeezed and by +35 meV when stretched, so dE/d ln V is 1.69 eV and dE/dP is −12.2 meV per GPa.", "The least direct gap changes by −27 meV when squeezed and by +31 meV when stretched, so its dE/d ln V is 1.45 eV and its dE/dP is −10.5 meV per GPa.", "The integral of the spin density's size, which is 0.53 μB per atom, changes by −0.12% when squeezed and by +0.13% when stretched, so d ln m/d ln V is 0.06.", "The remaining notes are on the crystal's structure and ground state.", "The magnetic order is undecided, since the lowest states are too close to rank with confidence."]}, "run_times": {"this_property": ["r²SCAN+U relaxation in a fixed cell, 9 runs (74 atoms, 48 k-points, spin-polarised): from 20 min (5 steps) to 35 min (6 steps) on 16 vCPUs (Intel Xeon), summing to 4.1 h.", "r²SCAN+U single point with band energies, 3 runs (74 atoms, 48 k-points, bands at 29 k-points, spin-polarised): 7.6 to 9.1 min each on 16 vCPUs (Intel Xeon), summing to 25 min.", "Together these used 73 vCPU-hours."]}}